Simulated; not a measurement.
{"formula": "BaPd2S4", "space_group": "P2_1/m", "property": "point defect", "of": {"defect": "interstitial H"}, "method": {"name": "r²SCAN supercell at one k-point, searched from several starting structures in PBEsol, corrected for its size, and set against HSE06's band edges", "program": "VASP 6.6.1, with our DFT code for the band edges and the permittivity, and pydefect 0.10.1 for the correction", "known_error": "This sort of defect wasn't checked systematically, but donors' levels deeper than 0.1 eV were 0.4 eV from measured ones on average, and anion vacancies' 0.6 eV; formation energies were 0.5 eV off for Schottky and Frenkel pairs, nearly all in halides, and a like calculation of neutral oxygen vacancies was 0.8 eV off."}, "notes": ["Charges from +1 to −1 were calculated, in a supercell of 56 atoms whose images lie 10.5 Å apart. There, at one mean-value k-point, away from Γ, VASP relaxed 13 defect structures with PBEsol, and then, with r²SCAN, the best at each charge that the defect held. A relaxation stops, often at its first step in the second functional, once it is predicted to gain under 4 meV more in the first or 8 meV in the second, and that gain is counted. One that runs out of steps may have up to 50 meV left. The size correction (after Kumagai and Oba) uses a static permittivity of 12.5 to 15.5 by axis.", "H₂ is taken as no richer than at 1000 K and 1 bar, and all else is at 0 K. Steam and hydrogen's other gaseous compounds are counted only as solids at 0 K, so in a crystal that hydrogen reduces easily the true formation energy is higher.", "Only its likeliest places were calculated, so a lower one may have been missed. Only the nearest neighbours are listed, so longer bonds may be left out."], "caution": "Some of these results are doubtful; see the notes after them.", "values": {"host_band_gap_eV": 1.78, "stable_charges": [1, -1], "further_charges_may_be_stable": true, "transition_levels": [{"charges": "+1/-1", "above_valence_band_eV": 1.27, "below_conduction_band_eV": 0.52}], "formation_energy_with_fermi_level_at_valence_band_top_eV": {"+1": 0.21, "0": 1.5, "-1": 2.75}, "formation_energy_with_fermi_level_in_mid_gap_eV": 1.1, "growth_for_these_energies": {"favours_the_defect": "most", "chemical_potentials_from_elements_at_0_K_eV": {"H": -0.71}, "in_equilibrium_with": ["H₂ gas at 1000 K and 1 bar"]}, "capture_of_a_carrier": {"charge_before": -1, "captures": "hole", "zero_phonon_line_eV": 1.25, "relaxation_energy_eV": 0.29, "mean_phonon_energy_meV": 24, "huang_rhys_factor": 11.8, "classical_barrier_to_nonradiative_capture_eV": 0.8, "emission_peak_if_radiative_eV": 0.96, "emission_width_at_300_K_eV": 0.3}}, "structure": {"cell": {"a": 6.753, "b": 6.82, "c": 7.269, "beta": 110.05}, "sites": [["Ba", "2e", 0.285, 0.25, 0.4945], ["Pd", "2a", 0, 0, 0], ["Pd", "2e", 0.517, 0.25, 0.0109], ["S", "2e", 0.0263, 0.25, 0.7876], ["S", "2e", 0.7964, 0.25, 0.5094], ["S", "4f", 0.3675, 0.0046, 0.1443]], "relaxed_in": "r²SCAN", "starting_structure": "a calculated one from the Materials Project"}, "ground_state": {"method": "r²SCAN", "program": "our DFT code", "energy_above_hull_meV_per_atom": 0, "magnetic_order": "none"}, "notes_on_the_results": {"notes": ["Aligned by the mean electrostatic potential, HSE06's valence-band top lies 0.50 eV below r²SCAN's, and its conduction-band bottom 0.21 eV above r²SCAN's, whose gap is 1.07 eV with the supercell's settings. Unless it is said below, a deep level stays put while those edges move, so its depth changes by that edge's shift.", "The level (+1/−1) takes more than one electron at once, but there the charge 0 lies 0.02 eV higher, so near that a negative U isn't shown.", "At a charge of +1, it has 1 S at 1.36 Å. At a charge of −1, it has 1 S at 1.40 Å.", "At a charge of −1 the defect can capture a hole from the valence-band top, which frees 1.25 eV. The atoms then move, by 3.2 amu^½ Å in mass-weighted distance, and give 0.29 eV to phonons, so the emission peaks at 0.96 eV. Of that relaxation, 0.05 eV is the correction for the cell's size, mostly for the ions' polarisation beyond it. The motion and its forces are only those within the cell. By the forces that set off that motion, the phonons' mean energy is 24 meV, and so the Huang–Rhys factor is 12. That makes the band 0.20 eV wide at half its height in the cold, and 0.30 eV at 300 K. The two states' parabolas cross 0.80 eV up, which is the classical barrier to capture without light. Any error in HSE06's gap passes into these energies. This capture is at the level (0/−1), 1.25 eV above the valence-band top and 0.54 eV below the conduction-band bottom. That isn't among the levels above, since the state at a charge of 0 misses being stable by 0.02 eV where it comes nearest. In that state, with one unpaired electron and 66% of the atoms' spin on one S and one Pd, it has 1 S at 1.40 Å. Stiff modes rule the phonons' mean energy, so the Huang–Rhys factor is a lower bound. In our tests in GaN, this method's emission peaks were 0.15 to 0.9 eV too low.", "Not every starting structure settled in the search for a distortion that traps an electron at a charge of +1, so a lower state at a charge of 0 may have been missed.", "H is bonded at −1 as it is at +1, so it isn't a hydride there, and the two electrons are on the host.", "The remaining notes are on the crystal's structure and ground state.", "At its size, the gap in r²SCAN is typically 20 to 40% too narrow, by our tests, and can be under half the real one."]}, "run_times": {"this_property": ["Our DFT code, r²SCAN single point (14 atoms, 36 k-points): 8 s on 4 vCPUs (AMD EPYC).", "Our DFT code, HSE06 single point with band energies (14 atoms, 48 k-points, bands at 3 k-points): 3.5 min on 16 vCPUs (AMD EPYC).", "Our DFT code, r²SCAN single point with band energies (14 atoms, 72 k-points, bands at 4 k-points): 13 s on 4 vCPUs (AMD EPYC).", "Our DFT code, r²SCAN DFPT Γ-point phonons, permittivity and Born charges with their ground state (14 atoms, 72 k-points, further k-points of its own for the field's response): 58 s on 16 vCPUs (AMD EPYC).", "pydefect, finite-size charge corrections, 21 runs: 2 to 3 s each on 4 vCPUs (AMD EPYC), summing to 45 s.", "Its runs, timed or not, include those on the perfect crystal, and any on an element, but not those behind its hull of competing phases."]}}